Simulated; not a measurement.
{"formula": "AcZnIO6", "space_group": "P312", "property": "spin–orbit splittings at the band edges", "method": {"name": "r²SCAN with spin–orbit coupling", "program": "dft", "known_error": "In our tests on 11 semiconductors with no atom heavier than tellurium, r²SCAN's split-off energies were typically 5% under the measured ones (in Carrier and Wei, arXiv:cond-mat/0403409), while its gaps are usually too narrow, and its spin splittings have had only one test against measurement (Sakano et al., arXiv:1205.3005)."}, "notes": ["The bands, and so the gap, were made self-consistent with spin–orbit coupling, with no atom moved.", "Coordinates of k are in the reciprocal axes of the conventional cell.", "The remaining notes are on the crystal's structure and ground state.", "The gap in r²SCAN is typically 20 to 30% too narrow, by our tests."], "values": {"r²SCAN_gap_without_the_coupling_eV": 2.85, "r²SCAN_gap_with_the_coupling_eV": 2.8, "valence_top_at": "near k = (0.2, −0.1, 0.04)", "conduction_bottom_at": "Γ", "valence_spin_splitting_meV": 62, "conduction_spin_splitting_meV": 0, "conduction_spin_splitting_coefficient_α_eV_Å": "under 0.05"}, "structure": {"cell": {"a": 5.285, "c": 5.322}, "sites": [["Zn", "1a", 0, 0, 0], ["Ac", "1d", "1/3", "2/3", 0.5], ["I", "1e", "2/3", "1/3", 0], ["O", "6l", 0.3637, 0.0551, 0.7961]], "relaxed_in": "r²SCAN", "starting_structure": "a calculated one from the Alexandria database"}, "ground_state": {"method": "r²SCAN", "program": "dft", "energy_above_hull_meV_per_atom": 0, "magnetic_order": "none"}, "notes_on_the_results": {"notes": ["Without the coupling, neither edge is a threefold level that lies clear of the other bands, so no split-off energy is given.", "Spins at the valence edge: the band's two branches lie 62 meV apart. The edge is a valley away from the k-points at which time reversal makes them meet, so it has no linear coefficient. Of such points the band comes nearest to the edge at Γ, 47 meV lower, near which its branches part by 2αk, with α of 0.30 eV Å along [0 0 1] and next to nothing across it.", "Spins at the conduction edge: the band's two branches lie within 1 meV of each other. Near Γ they have no splitting that is linear in k, or one with a coefficient under 0.05 eV Å. The fit gives about 0.007, which is too small to be resolved here."]}, "run_times": {"this_property": ["r²SCAN+SOC single point with band energies (9 atoms, 81 k-points, with a search for the band edges over many further k-points): 68 s on 16 vCPUs (Intel Xeon)."]}}